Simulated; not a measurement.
{"material": "A free film of α-PbO₂-type (Pbcn) GeO2 with (001) faces, 8 layers of cations thick, at its crystal's own lattice, bare", "series": ["A free film of α-PbO₂-type (Pbcn) GeO2 with (001) faces, at its crystal's own lattice, bare. What changes is the thickness."], "method": "Plane-wave PAW DFT in VASP 6.6.1, with static nuclei and a 600 eV cutoff, on a neutral periodic film of Ge16O32 with 14 Å of vacuum and a dipole correction. It was cut from the crystal's r²SCAN+rVV10 structure (indexed on a cell of 4.305, 5.324 and 4.773 Å at 90.0°, 90.0° and 90.0°), with a face of 4.305 × 5.324 Å at 90.0°. Energies are on a 2×3 k-mesh that is shifted off Γ. Levels are on a 4×4 one with Γ, which can miss a band's edge, and so are HSE06's energies, as differences from r²SCAN+rVV10's. One-shot HSE06 is HSE06's energy and levels on r²SCAN+rVV10's orbitals, without self-consistency. There is no vibrational energy, substrate or electrode. The learned potential PET-MAD, with an electrostatic term of ours, relaxed 163 arrangements of a face on 1 cut between the layers of cations, with the inside held, and then 15 whole films. It also relaxed 11 starts made from the forms that like films take at another thickness or strain, in a smaller cell or in a like compound. This film comes from such a start. With steps from PET-MAD, r²SCAN+rVV10 relaxed 3 structures, and this is the lowest that keeps the phase. The others ended +0.21 and +0.42 eV from it. No larger cell was searched, and no other phase unless this film or a like one fell into it. Every atom was free, with no symmetry. The other functionals' values are single points on that structure and on its crystal's. By our own marks, a film keeps its phase if at most a twentieth of its middle layers' bonds break, as few are new, and as vectors they lie within 0.35 Å of the crystal's on average. A bond that moves by over 1.2 Å counts as broken.", "known_errors": ["r²SCAN+rVV10's bare surface energies, as means over Wulff shapes, against 17 measured on oxides, nearly all by calorimetry on powders: 28% off on average (our mark is 25%), and 7 are too large in size; the changes between them are 79% off (mark 50%), and 37 of 49 go the right way. This missed our marks. The measurements disagree too: monoclinic ZrO2 has 3.45 J/m² by its heat of solution (Radha et al., 2009), and 1.93 by that of adsorbing water (Drazin and Castro, 2015).", "r²SCAN+rVV10's shifts of the outer atoms, against 18 from diffraction on TiO2, Al2O3, MgO and ZnO: 64% off on average (our mark is 40%), and 12 are too large in size; 16 of 18 have the right sign. This missed our marks.", "The crystals' ionisation energies in HSE06, one-shot or self-consistent, against 9 from photoemission on oxides and GaN: 7% off on average (our mark is 10%), and 3 are too large in size; the changes between them are 71% off (mark 50%), and 24 of 27 go the right way. This missed our marks.", "A search with twice the effort, from another seed, found a lower form, by over 0.02 J/m², in 0 of 40 bare films that keep their phase. The largest gain was 0.00 J/m², or 0% of their mean surface energy.", "The records give the forms so found, but a film with no such start may have missed as much.", "In PBEsol, Quantum ESPRESSO's energies for each area differ from VASP's by 1.1% on average, in 82 of our bare films.", "On average over the 15 of our bare GeO2 films that had both, one-shot HSE06 differs from self-consistent HSE06 by 0.5% in the energy for each area, +0.01 eV (+0.1%) in the ionisation energy and -0.02 eV (-0.6%) in the gap."], "thickness_at_the_crystal's_density_nm": 1.91, "r²SCAN+rVV10_phase": "Of the 60 bonds that its middle has as cut, it has broken 0, and it has made 0 new. As vectors they lie 0.04 Å from the crystal's. The coordination there is 6.0. So it keeps its phase.", "energies": {"about": "The film's energy over that of its crystal, for the area of its two faces, so it's their mean.", "surface_energy_J_per_m2": {"r²SCAN+rVV10": 1.726, "r²SCAN": 1.422, "PBEsol": 1.228, "LDA": 1.569, "one-shot HSE06": 1.211, "spread_as_percent_of_the_main_value": 30}, "the_compound's_usual_phase": "rutile (P4₂/mnm)", "the_film's_energy_over_that_phase's_crystal_meV_per_cation": {"r²SCAN+rVV10": 408.3, "r²SCAN": 363.1, "PBEsol": 317.6, "LDA": 371.9, "one-shot HSE06": 331.6}, "its_own_crystal's_part_of_that_meV_per_cation": {"r²SCAN+rVV10": 99.7, "r²SCAN": 108.8, "PBEsol": 98.0, "LDA": 91.3, "one-shot HSE06": 115.0}}, "r²SCAN+rVV10_stress": {"about": "The film's stress beyond its crystal's, as the mean of its two faces. It's positive where a face would shrink, and x is along the cell's first axis.", "surface_stress_N_per_m": {"xx": -0.88, "yy": -5.73, "xy": 0.0}}, "levels_eV": {"the_top's_vacuum_over_the_bottom's": {"r²SCAN+rVV10": 0.0, "r²SCAN": 0.0, "PBEsol": 0.0, "LDA": 0.0}, "about_the_edges": "Against the vacuum beside each face. The film's own edges are its last filled and first empty levels, wherever in the film they lie. The crystal's edges are those of the bulk, placed by the mean potential at the middle layers' cations, so they leave out surface states and confinement.", "the_film's_own_edges": {"r²SCAN+rVV10": {"top": {"ionisation_energy": 9.1, "electron_affinity": 6.04}, "bottom": {"ionisation_energy": 9.1, "electron_affinity": 6.04}, "gap": 3.06}, "one-shot HSE06": {"top": {"ionisation_energy": 9.95, "electron_affinity": 5.73}, "bottom": {"ionisation_energy": 9.95, "electron_affinity": 5.73}, "gap": 4.22}}, "the_crystal's_edges": {"r²SCAN+rVV10": {"top": {"ionisation_energy": 9.09, "electron_affinity": 6.3}, "bottom": {"ionisation_energy": 9.09, "electron_affinity": 6.3}, "gap": 2.78}, "one-shot HSE06": {"top": {"ionisation_energy": 9.93, "electron_affinity": 5.99}, "bottom": {"ionisation_energy": 9.93, "electron_affinity": 5.99}, "gap": 3.94}}}, "r²SCAN+rVV10_structure": {"about": "Coordinations are Hoppe's effective ones, with their weighted bond lengths. An anion's charge is Bader's, with its hydrogens'. A face's anions are those down to 1.2 Å under its outer layer of cations.", "space_group_within_0.05_A": "P-1", "its_cut_leaves_two_like_faces": true, "the_crystal": {"coordination": 6.0, "bond_A": 1.89, "bader_charge_e": 2.59, "anions": ["8 O on 3 cations at 1.89 Å, -1.29 e"]}, "layers_of_cations_from_the_top": {"coordination": [4.8, 5.9, 5.9, 6.0, 6.0, 5.9, 5.9, 4.8], "bond_A": [1.828, 1.892, 1.889, 1.891, 1.891, 1.889, 1.892, 1.828], "bader_charge_e": [2.46, 2.57, 2.58, 2.58, 2.58, 2.58, 2.57, 2.46]}, "spacings_between_them_A": [2.401, 2.4, 2.386, 2.388, 2.386, 2.399, 2.401], "their_changes_from_the_crystal's_percent": [0.6, 0.5, 0.0, 0.1, 0.0, 0.5, 0.6], "each_face's_anions_and_any_foreign_ones_inside": {"top": ["2 O on 2 cations at 1.76 Å, -1.18 e", "2 O on 3 cations at 1.90 Å, -1.27 e"], "bottom": ["2 O on 2 cations at 1.76 Å, -1.18 e", "2 O on 3 cations at 1.90 Å, -1.27 e"]}, "cell_A": [[4.305, 0.0, 0.0], [0.0, 5.324, 0.0], [0.0, 0.0, 32.8]], "fractional_positions": {"O": "0.1429 0.1434 0.7873; 0.1645 0.6435 0.7855; 0.7385 0.6435 0.7348; 0.7877 0.1420 0.7288; 0.2582 0.8998 0.7071; 0.2408 0.3977 0.7069; 0.7244 0.3838 0.6579; 0.7756 0.8792 0.6578; 0.2718 0.6127 0.6346; 0.2366 0.1114 0.6330; 0.7683 0.1127 0.5848; 0.7339 0.6122 0.5841; 0.2676 0.3880 0.5611; 0.2329 0.8863 0.5611; 0.7323 0.3872 0.5117; 0.7675 0.8875 0.5115; 0.2318 0.1129 0.4885; 0.2669 0.6131 0.4883; 0.7664 0.1141 0.4389; 0.7317 0.6124 0.4389; 0.2655 0.3882 0.4159; 0.2311 0.8877 0.4152; 0.7629 0.8889 0.3670; 0.7276 0.3876 0.3654; 0.2239 0.1212 0.3422; 0.2751 0.6165 0.3421; 0.7588 0.6026 0.2931; 0.7414 0.1005 0.2929; 0.2119 0.8583 0.2712; 0.2611 0.3568 0.2652; 0.8352 0.3568 0.2145; 0.8568 0.8569 0.2127", "Ge": "0.0200 0.3951 0.7558; 0.0277 0.8918 0.7552; 0.5068 0.6489 0.6852; 0.0047 0.1518 0.6794; 0.0036 0.8363 0.6092; 0.5002 0.3468 0.6091; 0.9990 0.1573 0.5367; 0.5000 0.6583 0.5361; 0.4993 0.3421 0.4639; 0.0003 0.8430 0.4633; 0.4992 0.6536 0.3909; 0.9958 0.1640 0.3908; 0.9949 0.8486 0.3206; 0.4929 0.3513 0.3148; 0.9720 0.1085 0.2448; 0.9797 0.6052 0.2442"}}, "run_times": ["a crystal's r²SCAN+rVV10 relaxation in VASP, with steps from PET-MAD, 2 runs (6 to 12 atoms): 347 to 884 s each on 16 vCPUs (AMD EPYC).", "a search of the faces with the learned potential PET-MAD, 2 runs (48 atoms): 106 to 191 s each on 16 vCPUs (AMD EPYC, Intel Xeon).", "a film's r²SCAN+rVV10 relaxation in VASP, with steps from PET-MAD, 3 runs (48 atoms): 663 to 1,058 s each on 16 vCPUs (AMD EPYC, Intel Xeon).", "relaxations with the learned potential PET-MAD, 2 runs (48 atoms): 35 to 40 s each on 8 vCPUs (AMD EPYC, Intel Xeon).", "a film's single points in VASP, in r²SCAN+rVV10, r²SCAN, PBEsol and the LDA, with Bader's charges by critic2 (48 atoms): 1,508 s on 16 vCPUs (AMD EPYC).", "a film's one-shot HSE06 single point in VASP, after one in r²SCAN+rVV10 (48 atoms): 1,258 s on 32 vCPUs (Intel Xeon).", "a crystal's single points in VASP, in r²SCAN+rVV10, r²SCAN, PBEsol and the LDA, with Bader's charges by critic2 (12 atoms): 314 s on 8 vCPUs (AMD EPYC).", "a crystal's one-shot HSE06 single point in VASP, after one in r²SCAN+rVV10, 3 runs (6 to 12 atoms): 287 to 1,395 s each on 16 vCPUs (AMD EPYC, Intel Xeon).", "a crystal's single points in VASP, in r²SCAN+rVV10, r²SCAN, PBEsol and the LDA, with Bader's charges by critic2, 2 runs (6 to 12 atoms): 267 to 441 s each on 16 vCPUs (AMD EPYC)."]}